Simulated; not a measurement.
{"formula": "AlSb", "space_group": "F-43m", "property": "the optical frequencies, with the atoms that move in each", "method": {"name": "lattice dynamics at Γ, starting from the crystal as relaxed in r²SCAN0", "program": "our DFT code", "run_in": "r²SCAN0", "as_run": ["Our DFT code calculated the vibrations at Γ by perturbation theory in r²SCAN0, for the relaxed crystal."], "in_general": "The harmonic frequencies at the zone centre of the primitive cell are calculated in the ground state's own method and magnetic order, for a metal or an insulator. They leave out the longitudinal shift, anharmonicity and the rest of the zone, so they can't show that a crystal is stable. Against 15 or more crystals' measurements, r²SCAN's and HSE06's highest frequency was typically 2 or 3% off, more if soft. Our DFT code gives the force constants, or VASP the forces on displaced atoms, from which our own scripts take them. The scripts impose the crystal's symmetry and the acoustic sum rule, and find the modes."}, "notes": ["Our DFT code calculated the vibrations at Γ by perturbation theory in r²SCAN0, for the relaxed crystal."], "structure": {"cell": {"a": 6.146}, "sites": [["Al", "4a", 0, 0, 0], ["Sb", "4c", 0.25, 0.25, 0.25]], "relaxed_in": "r²SCAN0", "starting_structure": "a measured one from the Crystallography Open Database"}, "values": {"lowest_optical_vibration_at_Γ_in_cm⁻¹": 324, "highest_vibration_at_Γ_without_the_longitudinal_shift_in_cm⁻¹": 324}, "notes_on_the_results": {"notes": ["Optical vibrations at Γ in cm⁻¹: 324 (×3). Its kinetic energy is 82% Al and 18% Sb. In a polar crystal these are the transverse frequencies.", "Each element's frequency in cm⁻¹, if one of its atoms moved in every primitive cell, all in step, with the other atoms held, as a root mean square over sites and directions: Al 293 and Sb 138. The root mean square of all the frequencies at Γ, with the three acoustic ones as zero, is 229 cm⁻¹."]}, "run_times": {"this_calculation": ["Our DFT code, r²SCAN0 DFPT Γ-point phonons with their ground state (2 atoms, 6×6×6 k-mesh): 24 s on 16 vCPUs (Intel Xeon)."]}}